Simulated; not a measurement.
{"formula": "Li7Nb8O24", "space_group": "P1", "property": "effective masses", "method": {"name": "r²SCAN without spin–orbit coupling or phonons, as the bare bands' conductivity masses, averaged over each edge's carriers at 300 K", "program": "The DFT code and BoltzTraP2 26.3.1"}, "notes": ["A carrier's mass is the harmonic mean over directions.", "The distance to the next band is the least at one k-point, among the states within 0.1 eV of the edge.", "A density-of-states mass is that of one band with both spins which would hold as many carriers.", "The moments are held in their order, which a real crystal may have lost at 300 K. Another order, even of nearly the same energy, can halve or double a heavy mass.", "Values are capped at 50 mₑ. A heavier mass is only rough, and the interpolation's noise can make it far too light.", "The calculated cell is nearly 8 copies of a smaller one. That folds the bands, so the next band can be the same one, brought from another wavevector.", "The remaining notes are on the crystal's structure and ground state.", "Where the moments lie on non-metals, the gap in r²SCAN can be far narrower than a hybrid functional's.", "r²SCAN can choose the wrong magnetic order, or give one to a crystal that really has none."], "caution": "Some of these results are doubtful; see the notes after them.", "structure": {"cell": {"a": 7.524, "b": 9.14, "c": 13.611, "alpha": 90.1, "beta": 75.2, "gamma": 70.89}, "sites": [["Li", "1a", 0, 0, 0], ["Li", "1a", -0.0001, 0.5015, 0.4993], ["Li", "1a", 0.1276, 0.1263, 0.6286], ["Li", "1a", 0.1251, 0.6292, 0.1229], ["Li", "1a", 0.2466, 0.2593, 0.2531], ["Li", "1a", 0.2623, 0.7518, 0.7479], ["Li", "1a", 0.3673, 0.8811, 0.377], ["Li", "1a", 0.3796, 0.3793, 0.8738], ["Li", "1a", 0.4938, 0.0098, -0.0038], ["Li", "1a", 0.4925, 0.5184, 0.502], ["Li", "1a", 0.6269, 0.6227, 0.124], ["Li", "1a", 0.6116, 0.1341, 0.6318], ["Li", "1a", 0.8818, 0.3743, 0.876], ["Li", "1a", 0.8867, 0.878, 0.3785], ["Nb", "1a", 0.0046, 0.8464, 0.5741], ["Nb", "1a", 0.0076, 0.3505, 0.0737], ["Nb", "1a", 0.1353, 0.9804, 0.1966], ["Nb", "1a", 0.1344, 0.4837, 0.6989], ["Nb", "1a", 0.259, 0.1044, 0.821], ["Nb", "1a", 0.2602, 0.6051, 0.3203], ["Nb", "1a", 0.3752, 0.7324, 0.9485], ["Nb", "1a", 0.3729, 0.2353, 0.4558], ["Nb", "1a", 0.5065, 0.3577, 0.0699], ["Nb", "1a", 0.5077, 0.8552, 0.5717], ["Nb", "1a", 0.6429, 0.483, 0.696], ["Nb", "1a", 0.6274, 1.0112, 0.2071], ["Nb", "1a", 0.7582, 0.11, 0.8199], ["Nb", "1a", 0.7558, 0.6201, 0.3174], ["Nb", "1a", 0.8678, 0.2491, 0.4304], ["Nb", "1a", 0.8848, 0.7272, 0.9382], ["O", "1a", 0.0105, 0.6486, 0.6039], ["O", "1a", 0.0363, 0.6748, 0.803], ["O", "1a", 0.0537, 0.205, 0.964], ["O", "1a", 0.0765, 0.2206, 0.1721], ["O", "1a", 0.0816, 0.7471, 0.9988], ["O", "1a", 0.1122, 0.2757, 0.4042], ["O", "1a", 0.1294, 0.7828, 0.2337], ["O", "1a", 0.1414, 0.8034, 0.4328], ["O", "1a", 0.1777, 0.3294, 0.5881], ["O", "1a", 0.1963, 0.3448, 0.7964], ["O", "1a", 0.21, 0.8648, 0.6231], ["O", "1a", 0.2409, 0.3986, 0.0294], ["O", "1a", 0.2554, 0.908, 0.8588], ["O", "1a", 0.2667, 0.9303, 0.0576], ["O", "1a", 0.3027, 0.4547, 0.2145], ["O", "1a", 0.3154, 0.4721, 0.4226], ["O", "1a", 0.341, 0.9889, 0.2471], ["O", "1a", 0.3703, 0.5186, 0.6524], ["O", "1a", 0.3719, 0.0359, 0.4841], ["O", "1a", 0.3926, 0.0515, 0.6811], ["O", "1a", 0.4313, 0.5867, 0.839], ["O", "1a", 0.4313, 0.5964, 0.0491], ["O", "1a", 0.4641, 0.1166, 0.8719], ["O", "1a", 0.4914, 0.6517, 0.278], ["O", "1a", 0.5069, 0.1804, 0.3102], ["O", "1a", 0.5089, 0.1541, 0.1071], ["O", "1a", 0.5478, 0.7137, 0.4604], ["O", "1a", 0.5578, 0.7164, 0.6678], ["O", "1a", 0.5904, 0.2369, 0.4998], ["O", "1a", 0.6092, 0.7824, 0.9245], ["O", "1a", 0.622, 0.29, 0.7359], ["O", "1a", 0.6432, 0.3025, 0.931], ["O", "1a", 0.6873, 0.8239, 0.0937], ["O", "1a", 0.694, 0.8507, 0.2954], ["O", "1a", 0.7117, 0.3768, 0.1145], ["O", "1a", 0.7428, 0.8983, 0.5288], ["O", "1a", 0.7448, 0.4207, 0.3631], ["O", "1a", 0.7743, 0.4232, 0.5575], ["O", "1a", 0.8056, 0.9805, 0.7012], ["O", "1a", 0.8178, 0.9716, 0.9174], ["O", "1a", 0.8447, 0.4831, 0.7504], ["O", "1a", 0.8727, 0.0206, 0.1511], ["O", "1a", 0.8875, 0.5331, 0.9783], ["O", "1a", 0.8936, 0.5542, 0.1806], ["O", "1a", 0.9303, 0.0772, 0.3394], ["O", "1a", 0.9586, 0.098, 0.5412], ["O", "1a", 0.961, 0.6185, 0.3721], ["O", "1a", 0.9943, 0.1523, 0.7807]], "relaxed_in": "r²SCAN", "starting_structure": "a calculated one from the Materials Project"}, "values": {"electron_mass_mₑ": "over 50", "electron_masses_by_direction_mₑ": {"at 2° from a": 33, "at 6° from the normal to the ab plane": "over 50", "normal to the ac plane": "over 50"}, "electron_density_of_states_mass_mₑ": 8.8, "effective_density_of_conduction_states_at_300_K_per_cm3": 6.6e+20, "distance_to_the_next_conduction_band_of_its_spin_eV": 0.04, "distance_to_the_conduction_bottom_of_the_other_spin_eV": 2.63, "hole_mass_mₑ": 20, "hole_masses_by_direction_mₑ": {"at 17° from a": 14, "at 28° from [1−11]": 22, "at 8° from [1−1−1]": 30}, "hole_density_of_states_mass_mₑ": 10, "effective_density_of_valence_states_at_300_K_per_cm3": 8.2e+20, "distance_to_the_next_valence_band_of_its_spin_eV": 0.01, "distance_to_the_valence_top_of_the_other_spin_eV": 0.03}, "ground_state": {"method": "r²SCAN", "program": "dft", "energy_above_hull_meV_per_atom": 41, "magnetic_order": "ferromagnetic", "kind_of_order_is_decided_in_this_method": false}, "notes_on_the_results": {"notes": ["Electrons: 32.7 mₑ at 2° from a, 110 at 6° from the normal to the ab plane and 350 normal to the ac plane, with a harmonic mean of 70. Their density-of-states mass, that of one band with both spins which would hold as many carriers as all their valleys do, is 8.82 mₑ. At the edge's own wavevector, the next band of its spin lies 0.06 eV higher. Among the states within 0.1 eV of the edge, that vertical distance falls to about 0.04 eV. The other spin's edge lies about 2.63 eV higher.", "The gap of these bands, 1.08 eV, is well under HSE06's, 2.34, so their edges may be other states than the real ones, or have other shapes.", "A check of the slopes at some points suggests that the interpolation makes the electrons about 8% too heavy.", "A check of the slopes at some points suggests that the interpolation makes the holes about 13% too heavy.", "The remaining notes are on the crystal's structure and ground state.", "The magnetic order is undecided, since the lowest states are too close to rank with confidence."], "on_the_method": {"known_error": "We have no test on magnets or on bands as narrow as its electrons' and holes', whose masses depend strongly on the functional, and whose real carriers often hop as small polarons."}}, "run_times": {"this_property": ["r²SCAN single point with band energies, 9 runs (78 atoms, 64 k-points, spin-polarised): from 3.1 min (bands at 1 k-point) to 9.7 min (bands at 104 k-points) on 16 vCPUs (AMD EPYC), summing to 67 min.", "BoltzTraP2, band interpolation and Boltzmann transport (78 atoms, 51 bands, 106 irreducible k-points): 6 s on 4 vCPUs (Intel Xeon).", "Together these used 18 vCPU-hours."]}}